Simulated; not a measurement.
{"formula": "MgCd4Te5", "space_group": "I-4m2", "property": "spin–orbit splittings at the band edges", "method": {"name": "r²SCAN with spin–orbit coupling", "program": "dft", "known_error": "In our tests on 11 semiconductors with no atom heavier than tellurium, r²SCAN's split-off energies were typically 5% under the measured ones (in Carrier and Wei, arXiv:cond-mat/0403409), while its gaps are usually too narrow, and its spin splittings have had only one test against measurement (Sakano et al., arXiv:1205.3005)."}, "notes": ["The bands, and so the gap, were made self-consistent with spin–orbit coupling, with no atom moved.", "The remaining notes are on the crystal's structure and ground state.", "The gap in r²SCAN+rVV10 is typically 20 to 30% too narrow, by our tests.", "With spin–orbit coupling a gap in r²SCAN+rVV10 is usually too narrow, so it needn't be nearer the real one than the gap without."], "values": {"r²SCAN_gap_without_the_coupling_eV": 1.52, "r²SCAN_gap_with_the_coupling_eV": 1.26, "valence_top_at": "Γ", "conduction_bottom_at": "Γ", "valence_spin_splitting_meV": 0, "valence_spin_splitting_coefficient_α_eV_Å": "under 0.05", "conduction_spin_splitting_meV": 0, "conduction_spin_splitting_coefficient_α_eV_Å": "under 0.05"}, "structure": {"cell": {"a": 4.602, "c": 32.477}, "sites": [["Mg", "2a", 0, 0, 0], ["Cd", "4e", 0, 0, 0.1997], ["Cd", "4e", 0, 0, 0.4009], ["Te", "2c", 0, 0.5, 0.25], ["Te", "4f", 0, 0.5, 0.0484], ["Te", "4f", 0, 0.5, 0.6494]], "relaxed_in": "r²SCAN+rVV10", "starting_structure": "a calculated one, made by putting other elements into a structure from the Materials Project or the Crystallography Open Database and relaxing it with the learned potential PET-OMat"}, "ground_state": {"method": "r²SCAN+rVV10", "program": "dft", "energy_above_hull_meV_per_atom": 1, "magnetic_order": "none"}, "notes_on_the_results": {"notes": ["Without the coupling, the valence edge at Γ has three levels within 31 meV. With it, the second pair of levels there lies 20 meV lower than the first, and the third 728 meV lower. The closest fit to one threefold level has a split-off energy of 717 meV. That doesn't count as a value, since without the coupling another level lies 654 meV lower, and the coupling here may be strong enough to mingle the two.", "Without the coupling, the conduction edge isn't a threefold level that lies clear of the other bands, so it gets no split-off energy.", "Spins at the valence edge: the band's two branches lie within 1 meV of each other. Near Γ they have no splitting that is linear in k, or one with a coefficient under 0.05 eV Å.", "Spins at the conduction edge: the band's two branches lie within 1 meV of each other. Near Γ they have no splitting that is linear in k, or one with a coefficient under 0.05 eV Å."]}, "run_times": {"this_property": ["r²SCAN single point, 2 runs (10 atoms): 7 s (25 k-points) and 15 s (128 k-points) on 4 vCPUs (Intel Xeon Platinum 8488C).", "r²SCAN single point with band energies, 2 runs (10 atoms, 25 k-points): 10 s (bands at 3 k-points) and 24 s (bands at 49 k-points) on 4 vCPUs.", "r²SCAN+SOC single point with band energies (10 atoms, 25 k-points, with a search for the band edges over many further k-points): 42 s on 16 vCPUs (AMD EPYC).", "Together these used 15 vCPU-minutes."]}}